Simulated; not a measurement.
{"formula": "Cu2CdSiTe2Se2", "space_group": "Fmm2", "property": "Seebeck coefficient against doping and temperature", "of": {"carriers": "electrons"}, "method": {"name": "Boltzmann equation at a constant relaxation time, on r²SCAN's bands with spin–orbit coupling and without rVV10", "program": "The DFT code and BoltzTraP2 26.3.1", "known_error": "In our tests on 18 doped crystals with gaps under 1 eV in r²SCAN, it missed 76 measured coefficients by 24 μV/K in the median, and nine in ten by under 100."}, "notes": ["BoltzTraP2 interpolated the bands from 258 k-points that symmetry leaves distinct, and misses further points near the edges by about 1 meV.", "The undoped values hang on the gap, and the coefficient above all on the assumption that electrons and holes have the same relaxation time. At 300 K they hold only for a perfect crystal, since a real one's defects can outnumber so few carriers. At 300 K the coefficient can be tens of μV/K off, since the sums count no state over 18 kT from the Fermi level.", "Each mass is that of one parabolic band with as many electrons and the same conductivity or Seebeck coefficient. Those are of the electrons alone, and count the undoped crystal's own among them.", "The values without an axis are for grains of all orientations side by side.", "While one sign of carrier conducts, the coefficient depends on how the relaxation time changes with energy, and not on its length. The second set of values has scattering in proportion to the density of states, which in doped crystals missed measurements by more, nearly always falling short, and sometimes had the wrong sign.", "The highest power factor is sought among the dopings of 10¹⁷ to 10²¹ per cm³ that give the coefficient the carriers' own sign, and leave the Fermi level within 0.5 eV of the gap.", "Doping only moves the Fermi level in the static crystal's bands, which is crude at 10²¹ per cm³. Phonon drag and polarons are left out, and whether the crystal can be so doped or so heated isn't calculated.", "The remaining notes are on the crystal's structure and ground state.", "r²SCAN+rVV10 puts Cu's and Ag's filled d levels too high, so such a compound's gap is typically 0.6 to 1.1 eV too narrow, and can close."], "caution": "Some of these results are doubtful; see the notes after them.", "structure": {"cell": {"a": 8.347, "b": 8.419, "c": 11.27}, "sites": [["Cu", "8b", 0.25, 0.25, 0], ["Cd", "4a", 0, 0, 0.2271], ["Si", "4a", 0, 0, 0.7296], ["Te", "8c", 0, 0.2308, 0.8715], ["Se", "8d", 0.2215, 0, 0.6047]], "relaxed_in": "r²SCAN+rVV10", "starting_structure": "a calculated one from the Open Quantum Materials Database"}, "values": {"net_doping_per_cm3": [1e+18, 1e+19, 1e+20, 1e+21], "seebeck_coefficient_microvolt_per_K": {"300 K": [-302, -144, -47, null], "600 K": [-411, -233, -93, null], "900 K": [-265, -284, -134, null]}, "seebeck_coefficient_with_scattering_by_density_of_states_microvolt_per_K": {"300 K": [-192, -72, -16, null], "600 K": [-316, -147, -38, null], "900 K": [-301, -202, -63, null]}, "seebeck_coefficient_by_axis_microvolt_per_K": {"a": {"300 K": [-312, -151, -52, null], "600 K": [-419, -243, -101, null], "900 K": [-224, -294, -146, null]}, "b": {"300 K": [-303, -142, -42, null], "600 K": [-410, -227, -83, null], "900 K": [-323, -278, -121, null]}, "c": {"300 K": [-290, -137, -45, null], "600 K": [-403, -226, -89, null], "900 K": [-274, -278, -128, null]}}, "conductivity_over_relaxation_time_1e18_per_ohm_m_s": {"300 K": [0.17, 1.5, 11, null], "600 K": [0.14, 1.3, 10, null], "900 K": [0.32, 1.2, 9.6, null]}, "conductivity_over_relaxation_time_by_axis_1e18_per_ohm_m_s": {"a": {"300 K": [0.19, 1.7, 14, null], "600 K": [0.17, 1.6, 14, null], "900 K": [0.43, 1.5, 13, null]}, "b": {"300 K": [0.16, 1.4, 9.1, null], "600 K": [0.13, 1.2, 8.6, null], "900 K": [0.26, 1.0, 7.9, null]}, "c": {"300 K": [0.16, 1.3, 8.7, null], "600 K": [0.12, 1.1, 8.3, null], "900 K": [0.26, 0.99, 7.7, null]}}, "undoped_seebeck_coefficient_microvolt_per_K": {"300 K": -501, "600 K": -280, "900 K": -199}, "undoped_seebeck_coefficient_with_scattering_by_density_of_states_microvolt_per_K": {"300 K": -804, "600 K": -435, "900 K": -310}, "undoped_seebeck_coefficient_by_axis_microvolt_per_K": {"a": {"300 K": -260, "600 K": -181, "900 K": -137}, "b": {"300 K": -816, "600 K": -434, "900 K": -293}, "c": {"300 K": -580, "600 K": -293, "900 K": -216}}, "undoped_conductivity_over_relaxation_time_1e18_per_ohm_m_s": {"300 K": 4.2e-05, "600 K": 0.023, "900 K": 0.26}, "undoped_conductivity_over_relaxation_time_by_axis_1e18_per_ohm_m_s": {"a": {"300 K": 5.5e-05, "600 K": 0.031, "900 K": 0.37}, "b": {"300 K": 3.3e-05, "600 K": 0.018, "900 K": 0.21}, "c": {"300 K": 3.9e-05, "600 K": 0.02, "900 K": 0.22}}, "undoped_carriers_of_each_sign_per_cm3": {"300 K": 180000000000000.0, "600 K": 1.3e+17, "900 K": 1.8e+18}, "fermi_level_above_the_conduction_band_bottom_eV": {"300 K": [-0.01, 0.07, 0.25, null], "600 K": [-0.11, 0.02, 0.23, null], "900 K": [-0.16, -0.04, 0.2, null]}, "conductivity_mass_in_electron_masses": {"300 K": [0.17, 0.19, 0.26, null], "600 K": [0.21, 0.22, 0.27, null], "900 K": [0.24, 0.25, 0.29, null]}, "seebeck_mass_in_electron_masses": {"300 K": [0.22, 0.27, 0.34, null], "600 K": [0.28, 0.3, 0.36, null], "900 K": [0.32, 0.33, 0.38, null]}, "highest_power_factor_over_relaxation_time_1e10_W_per_m_K2_s": {"300 K": 3.1, "600 K": 9.1, "900 K": 18}, "doping_at_that_power_factor_per_cm3": {"300 K": 2e+19, "600 K": 5e+19, "900 K": 2e+20}, "seebeck_coefficient_at_that_power_factor_microvolt_per_K": {"300 K": -121, "600 K": -125, "900 K": -105}, "gap_of_these_bands_eV": 0.52}, "ground_state": {"method": "r²SCAN+rVV10", "program": "dft", "energy_above_hull_meV_per_atom": 32, "magnetic_order": "none"}, "notes_on_the_results": {"notes": ["The undoped crystal's own electrons and holes change the coefficient by 10 μV/K or more up to 10¹⁹ per cm³ at 900 K, and the second set's often at heavier doping and lower temperature too. Those values hang on the gap, and on giving electrons and holes the same relaxation time. r²SCAN usually makes a gap too narrow. HSE06 gives these bands a gap of 1.08 eV.", "The bands have a gap of 0.52 eV, against a gap of 0.60 eV without spin–orbit coupling.", "Within 0.3 eV of their bottom, the conduction bands have minima at Γ (one valley) and at the zone-boundary point k = (1, 0, 0) (one valley, 0.04 eV higher). Here k is in the reciprocal axes of the conventional cell. Valleys with a barrier of under 15 meV between them count as one.", "A null Seebeck coefficient at one doping is where the Fermi level would lie over 0.5 eV beyond the gap, which wasn't calculated."]}, "run_times": {"this_property": ["r²SCAN single point, 2 runs (8 atoms): 12 s (4×4×4 k-mesh) and 23 s (200 k-points) on 4 vCPUs (AMD EPYC).", "r²SCAN single point with band energies, 3 runs (8 atoms, 128 k-points): from 17 s (bands at 4 k-points) to 46 s (bands at 110 k-points) on 4 vCPUs (AMD EPYC), summing to 83 s.", "r²SCAN+SOC single point with band energies, 4 runs (8 atoms, 96 k-points): from 20 s (bands at 31 k-points) to 41 s (bands at 123 k-points) on 16 vCPUs (AMD EPYC), summing to 2.0 min.", "BoltzTraP2, band interpolation and Boltzmann transport (8 atoms, 12 bands, 258 irreducible k-points): 13 s on 4 vCPUs (Intel Xeon).", "BoltzTraP2, band interpolation and search for valleys (8 atoms, 12 bands, 258 irreducible k-points): 11 s on 4 vCPUs (Intel Xeon).", "Together these used 41 vCPU-minutes."]}}